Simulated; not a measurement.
{"formula": "Si2C3H6Cl4", "space_group": "P-1", "property": "effective masses", "method": {"name": "r²SCAN+rVV10 without spin–orbit coupling or phonons, as the bare bands' conductivity masses, averaged over each edge's carriers at 300 K", "program": "The DFT code and BoltzTraP2 26.3.1"}, "notes": ["A carrier's mass is the harmonic mean over directions.", "The distance to the next band is the least at one k-point, among the states within 0.1 eV of the edge.", "Coordinates of k are in the reciprocal axes of the conventional cell.", "The remaining notes are on the crystal's structure and ground state.", "In a crystal of molecules, the gap in r²SCAN+rVV10 was typically 35 to 45% narrower than by G₀W₀ in our tests."], "caution": "Some of these results are doubtful; see the notes after them.", "values": {"electron_mass_mₑ": 1.5, "electron_masses_by_direction_mₑ": {"at 18° from [1−1−1]": 1.2, "at 11° from [11−1]": 1.3, "at 12° from [101]": 2.8}, "electron_density_of_states_mass_mₑ": 2.3, "effective_density_of_conduction_states_at_300_K_per_cm3": 8.8e+19, "conduction_bottom_at": "near k = (0.13, 0, 0.19)", "distance_to_the_next_conduction_band_eV": 0.13, "hole_mass_mₑ": 3.9, "hole_masses_by_direction_mₑ": {"at 22° from the normal to the ac plane": 1.8, "at 14° from [101]": 6.3, "at 25° from [11−1]": 23}, "hole_density_of_states_mass_mₑ": 4.8, "effective_density_of_valence_states_at_300_K_per_cm3": 2.7e+20, "valence_top_at": "zone-boundary point k = (0, 0, 0.5)", "distance_to_the_next_valence_band_eV": 0.73}, "structure": {"cell": {"a": 6.633, "b": 8.795, "c": 9.048, "alpha": 82.83, "beta": 67.77, "gamma": 70.48}, "sites": [["Si", "2i", 0.0865, 0.4718, 0.1546], ["Si", "2i", 0.1819, 0.154, 0.7578], ["C", "2i", -0.0104, 0.1115, 0.6773], ["C", "2i", 0.0504, 0.321, 0.9073], ["C", "2i", 0.2212, 0.3282, 0.984], ["H", "2i", 0.062, 0.7915, 0.4014], ["H", "2i", 0.0944, 0.7112, 0.0003], ["H", "2i", 0.1643, 0.9012, 0.2262], ["H", "2i", 0.0781, -0.0009, 0.6093], ["H", "2i", 0.2943, 0.2091, 0.0288], ["H", "2i", 0.3655, 0.3616, 0.8947], ["Cl", "2i", 0.1558, 0.6147, 0.6724], ["Cl", "2i", 0.3279, 0.4713, 0.2442], ["Cl", "2i", 0.3219, 0.9474, 0.8695], ["Cl", "2i", 0.4551, 0.2, 0.576]], "relaxed_in": "r²SCAN+rVV10", "starting_structure": "a measured one from the Crystallography Open Database"}, "ground_state": {"method": "r²SCAN+rVV10", "program": "dft", "energy_above_hull_meV_per_atom": 28, "magnetic_order": "none"}, "notes_on_the_results": {"on_the_method": {"known_error": "We have no test on crystals of molecules or on bands as narrow as its holes', whose masses depend strongly on the functional, and whose real carriers often hop as small polarons."}}, "run_times": {"this_property": ["r²SCAN+rVV10 single point with band energies, 6 runs (30 atoms, 24 k-points): from 7 s (bands at 1 k-point) to 26 s (bands at 320 k-points) on 16 vCPUs (AMD EPYC), summing to 1.9 min.", "BoltzTraP2, band interpolation and Boltzmann transport (30 atoms, 5 bands, 564 irreducible k-points): 5 s on 4 vCPUs (AMD EPYC).", "Together these used 30 vCPU-minutes."]}}